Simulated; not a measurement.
{"material": "amorphous Al₅₆Hf₃₃Si₁₁ oxynitride with 50% N", "nominal_atomic_percent": {"Al": 23.57, "Hf": 13.89, "N": 28.96, "O": 28.96, "Si": 4.63}, "how_its_cells_were_made": "The learned potential PET-MAD-S 1.6 cooled 6 melts of about 100 atoms (starting temperature 4000 to 4400 K) at 88 to 97 K/ps, with its pressure corrected to DFT's, to 45% of their starting temperature, and then to 300 K in a few ps. VASP, in r²SCAN+rVV10 without spin, then relaxed each glass's atoms and volume at 0 K. Springs kept the hot anions from pairing. So fast a quench leaves more disorder than a real glass has, and the composition may really crystallise or unmix.", "cell": "Number 1 of 6. One cell's values scatter about the glass's.", "atoms_in_the_cell": {"Al": 23, "Hf": 14, "N": 29, "O": 29, "Si": 5}, "structure": {"method": "A learned potential's quench, last relaxed in r²SCAN+rVV10 by our DFT code.", "cubic_cell_side_angstrom": 10.622, "positions_angstrom": {"Al": [[0.13, 6.61, 2.91], [1.83, 6.37, 0.51], [6.82, 5.25, 0.03], [1.31, 6.59, 8.06], [6.72, 3.26, 2.28], [7.11, 8.1, 0.28], [10.25, 4.56, 10.46], [1.91, 9.43, 8.94], [5.25, 2.52, 10.05], [0.06, 3.61, 4.5], [7.09, 9.07, 2.94], [4.44, 5.3, 2.11], [2.24, 5.65, 4.98], [4.29, 7.78, 4.49], [10.01, 9.64, 3.77], [2.36, 3.76, 6.57], [8.2, 3.53, 5.51], [6.94, 4.34, 8.05], [9.12, 6.43, 8.97], [4.07, 2.2, 2.35], [7.21, 1.28, 7.59], [1.3, 0.99, 3.21], [7.4, 6.09, 2.89]], "Hf": [[4.44, 10.5, 3.88], [4.73, 10.43, 9.41], [7.11, 1.29, 4.11], [9.86, 1.74, 1.41], [9.22, 9.24, 8.12], [10.57, 1.15, 6.49], [6.15, 7.13, 7.54], [9.96, 9.1, 0.56], [4.31, 7.63, 10.17], [1.45, 8.79, 5.57], [2.35, 9.33, 1.73], [5.42, 4.99, 5.15], [9.06, 6.77, 5.63], [6.96, 0.52, 0.83]], "N": [[5.76, 9.37, 0.13], [9.0, 0.85, 7.88], [3.53, 9.49, 5.48], [0.62, 2.66, 2.87], [6.33, 4.96, 1.77], [8.07, 1.96, 2.21], [1.05, 5.09, 3.74], [6.18, 0.01, 2.72], [6.27, 1.18, 9.22], [6.85, 3.53, 4.28], [3.06, 0.02, 7.98], [3.3, 3.85, 2.28], [9.28, 0.36, 10.49], [9.9, 2.82, 10.28], [8.28, 9.86, 4.25], [10.43, 7.88, 4.42], [2.13, 8.26, 7.45], [2.99, 9.36, 10.46], [6.11, 6.74, 9.82], [0.23, 10.38, 2.2], [0.95, 4.88, 1.04], [0.9, 7.72, 1.49], [7.73, 8.36, 6.7], [5.55, 2.22, 1.19], [2.96, 0.65, 2.58], [4.84, 8.67, 8.16], [8.63, 8.05, 9.78], [6.65, 0.42, 6.03], [0.86, 1.44, 8.46]], "O": [[6.19, 3.96, 9.59], [4.9, 6.96, 5.99], [3.59, 6.48, 1.09], [3.16, 2.85, 7.74], [7.95, 5.78, 7.75], [4.69, 6.15, 3.64], [7.55, 3.03, 7.11], [2.48, 6.68, 9.48], [9.29, 2.18, 5.1], [3.47, 4.38, 5.32], [0.12, 5.68, 9.16], [5.99, 8.78, 4.5], [9.11, 6.07, 2.74], [9.5, 4.73, 5.45], [0.28, 9.19, 9.37], [5.65, 5.02, 7.14], [4.92, 1.84, 3.95], [0.75, 0.11, 4.69], [1.08, 2.83, 5.79], [6.79, 7.53, 2.07], [1.68, 5.42, 6.73], [10.09, 7.26, 7.41], [10.59, 9.76, 6.71], [3.59, 1.71, 9.87], [3.82, 8.72, 2.91], [2.52, 7.29, 4.68], [7.27, 6.23, 4.72], [8.57, 5.29, 10.34], [8.16, 9.36, 1.47]], "Si": [[2.58, 1.58, 8.53], [7.17, 9.49, 5.54], [3.59, 9.2, 7.13], [9.93, 1.45, 9.29], [1.6, 4.08, 2.38]]}}, "density": {"method": "The volume that VASP's r²SCAN+rVV10 gave after the learned potential's quench.", "known_error": "It was 4% from the measured density (root mean square) in 45 oxide glasses and dense films.", "g_per_cm3": 5.72}, "thermal_conductivity": {"method": "Calculated by the harmonic theory of Allen and Feldman, in r²SCAN+rVV10 without spin, by our plane-wave PAW DFT code. That relaxed the cell's atoms again at its volume, to 0.003 eV/Å, and found its force constants by perturbation theory, at 500 eV and Γ. They were interpolated to 4×4×4 wavevectors, with the long-ranged forces of the Born charges. A mode's diffusivity sums its couplings to the others by the heat flux, and we gave that sum's delta function a Gaussian's standard deviation of 1.5 meV, which is four spacings of the lower half of the modes. The modes have Bose–Einstein statistics, and the structure is frozen at every temperature. Anharmonicity, the long free paths of sound waves, any electrons' heat and a film's interfaces are left out.", "known_error": "It usually reads low, and it failed its check on films. For about 55 bulk oxide glasses at room temperature, it gave a median 0.8 of the measured value, and 0.65 to 1.1 for eight in ten. About a quarter of those were measured as diffusivities, which we multiplied by our own heat capacities. For 19 oxide and nitride films the median was 0.8 too, but that range was 0.5 to 1.6, and it predicted the changes between one laboratory's films no better than assuming none. In–Zn and In–Ga–Zn oxides read 0.45 to 0.75, and no oxide of Hf or Zr could be checked. Other temperatures are nearly unchecked, and the cold values can be much lower still, as Si₃N₄'s was at 100 K.", "at_300_k_w_per_m_k": 0.873, "along_x_y_and_z_at_300_k_w_per_m_k": [0.881, 0.84, 0.899], "by_temperature_w_per_m_k": {"100 K": 0.342, "150 K": 0.525, "200 K": 0.674, "250 K": 0.788, "300 K": 0.873, "400 K": 0.985, "500 K": 1.05, "600 K": 1.09}}, "dielectric_response": {"method": "Perturbation theory in r²SCAN+rVV10 by our DFT code, on a shifted 2×2×2 mesh, with the ions' part from the harmonic modes at Γ. One soft mode can dominate that part in a cell.", "known_error": "These weren't themselves checked against measurements. In 356 oxide cells both constants were a median 2% above those of a method in VASP, whose static constant erred by about 25% against measured oxides. That one was 1.6 to 1.8 times too high for five of nine films with much La or Zr, and only 0.4 to 0.6 of the four highest measured constants, those of Nb₂O₅, SrTa₂O₆, LaLuO₃ and a bismuth borate.", "electronic_dielectric_constant": 4.29, "static_dielectric_constant": 16.0, "mean_born_charges_e": {"Al": 2.83, "Hf": 4.38, "N": -2.66, "O": -2.22, "Si": 3.06}}, "run_times": ["r²SCAN+rVV10 relaxation, perturbation theory with a field and Allen–Feldman sums in our DFT code (100 atoms): 543 s on 16 vCPUs (AMD EPYC)."]}